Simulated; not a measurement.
{"formula": "Mg2VO3", "space_group": "Immm", "property": "vacancy", "of": {"defect": "Mg vacancy", "charge": 0}, "method": {"name": "r²SCAN+U (U = 1 eV on V) supercell, relaxed in a fixed cell", "program": "dft", "known_error": ""}, "notes": ["It is in an antiferromagnetic supercell of 96 atoms that repeats every 10.4 Å.", "In the compound the chemical potential of Mg is at most its element's, and wherever it is lower, the vacancy costs less by as much.", "Only the neutral defect was calculated, though in a crystal with a gap a charged one may cost less.", "The remaining notes are on the crystal's structure and ground state.", "In our tests on oxides, the gap in r²SCAN with a U missed measured ones by 0.5 eV on average, and was about as often too wide as too narrow.", "r²SCAN+U can choose the wrong magnetic order, or give one to a crystal that really has none."], "caution": "The crystal's structure or ground state is in some doubt; see the notes after the results.", "values": {"formation_energy_with_its_atom_put_in_its_element_eV": 2.99, "element_as": "hcp Mg (space group P6_3/mmc)", "change_of_net_moment_muB": 2.0}, "structure": {"cell": {"a": 2.973, "b": 4.262, "c": 9.061}, "sites": [["Mg", "4i", 0, 0, 0.3336], ["V", "2a", 0, 0, 0], ["O", "2d", 0.5, 0, 0.5], ["O", "4j", 0.5, 0, 0.1734]], "relaxed_in": "r²SCAN+U (U = 1 eV on V)", "starting_structure": "a calculated one from the Open Quantum Materials Database"}, "ground_state": {"method": "r²SCAN+U", "program": "dft", "energy_above_hull_meV_per_atom": 5, "magnetic_order": "antiferromagnetic"}, "notes_on_the_results": {"notes": ["Relaxing moves the nearest atoms: 6 O by 0.13 Å outwards.", "The crystal's gap in r²SCAN+U is 2.56 eV, and the vacancy leaves 2.0 empty states in it, about 0.5 eV above the valence band, and 2.0 empty states in it, about 1.7 eV above the valence band, and 2.0 empty states in it, about 2.2 eV above the valence band. Its filled levels lie up to about 0.2 eV above the valence band.", "If Mg's charge in the crystal is +2, as was assumed, its vacancy leaves two holes. A U can hold them on single atoms, so relaxations were started with them on chosen atoms, and with none chosen. In the lowest, they go mainly to 2 V at 3.0 Å from the empty site. The moment within those atoms' spheres is 1.5 μB, against 2.2 in the crystal. Of the three starts, two ended in that state. The start on 1 V at 3.0 Å and 1 V at 4.2 Å ended with them on 1 V at 3.0 Å and 1 V at 4.2 Å, at about the same energy, and with a net moment of 0.0 μB in the cell against the lowest's 2.0. No start put a lone hole on a single anion. Other placements may be lower.", "A learned potential (PET-OMat) gave DFT its first guess, and found no other low minimum by pushing the atoms around this vacancy. Two further starting structures for DFT had a new bond between two of the vacancy's anions. Those gave no clearly lower form.", "The remaining notes are on the crystal's structure and ground state.", "The lowest calculated mixture of competing phases rests on the fitted energy of V, with which that metal's compounds are usually off by 0.1 eV for each of its atoms, and seldom by over 0.3. Alloys and other metal-rich compounds of V are left out in r²SCAN+U, and one of them might lower the mixture."]}, "run_times": {"this_property": ["The learned potential PET-OMat, relaxations of a supercell with a vacancy (95 atoms, 1 defect position): 34 s on 16 vCPUs (AMD EPYC).", "r²SCAN+U relaxation in a fixed cell, 10 runs (6 k-points, spin-polarised): from 61 s (96 atoms, 5 steps) to 6.2 min (95 atoms, 18 steps) on 16 vCPUs (AMD EPYC), summing to 32 min.", "r²SCAN+U single point (12 atoms, 48 k-points, spin-polarised): 8 s on 4 vCPUs (AMD EPYC).", "r²SCAN+U single point, 2 runs (spin-polarised): 7 s (12 atoms, 6×6×6 k-mesh) and 2.9 min (95 atoms, 3×3×3 k-mesh) on 16 vCPUs (AMD EPYC).", "Together these used 9.5 vCPU-hours.", "Its runs, timed or not, include those on the perfect crystal, but not any shared ones behind its element's energy."]}}